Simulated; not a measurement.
{"formula": "MgCdSi2P4", "space_group": "I-4", "property": "point defect", "of": {"defect": "Mg on Cd's site"}, "method": {"name": "HSE06 supercell at one k-point, with the atoms held where r²SCAN left them after a search in PBEsol, and corrected for its size", "program": "VASP 6.6.1, with our DFT code for the band gap and the permittivities, and pydefect 0.10.1 for the correction", "known_error": "This sort of defect wasn't checked systematically, but donors' levels deeper than 0.1 eV were 0.3 eV from measured ones on average, and anion vacancies' 0.5 eV."}, "notes": ["Charges from +2 to −2 were calculated, in a supercell of 48 atoms whose images lie 10.4 Å apart. There, at one mean-value k-point, away from Γ, VASP relaxed 15 defect structures with PBEsol, and then, with r²SCAN, the best at each charge that the defect held. A relaxation stops, often at its first step in the second functional, once it is predicted to gain under 4 meV more in the first or 8 meV in the second, and that gain is counted. One that runs out of steps may have up to 50 meV left. The size correction (after Kumagai and Oba) uses a static permittivity of 10.9 to 11.1 by axis.", "VASP then ran HSE06 on one of the defect's structures and on the perfect cell, with the atoms held. Those are the states that were stable in r²SCAN or might become so, and the hybrid hasn't tested any other charge. The valence-band top is the perfect cell's highest level, moved by r²SCAN's step from its k-point to the true top, and the gap of 2.1 eV is HSE06's by our DFT code.", "An electron that might trap itself beside it wasn't sought. Places off the site weren't searched at a charge of 0, and so small an ion may lie lower at one. Only the nearest neighbours are listed, so longer bonds may be left out.", "The remaining notes are on the crystal's structure and ground state.", "The gap in r²SCAN is typically 20 to 30% too narrow, by our tests."], "values": {"host_band_gap_eV": 2.11, "stable_charges": [0], "transition_levels": []}, "structure": {"cell": {"a": 5.702, "c": 10.355}, "sites": [["Mg", "2a", 0, 0, 0], ["Cd", "2c", 0, 0.5, 0.25], ["Si", "2b", 0, 0, 0.5], ["Si", "2d", 0, 0.5, 0.75], ["P", "8g", 0.2056, 0.253, 0.6231]], "relaxed_in": "r²SCAN", "starting_structure": "a calculated one from the Open Quantum Materials Database"}, "ground_state": {"method": "r²SCAN", "program": "our DFT code", "energy_above_hull_meV_per_atom": 0, "magnetic_order": "none"}, "notes_on_the_results": {"notes": ["The defect is neutral at every Fermi level, with no level found in the gap. No positive state was found to be stable in the gap. No negative state was found to be stable in the gap.", "Counting from the valence-band top, the study from r²SCAN's energies, in the same gap, has no level in the gap.", "At a charge of 0, it has 4 P at 2.56 Å, where Cd had 4 P at 2.57 Å."]}, "run_times": {"this_property": ["Our DFT code, r²SCAN single point (8 atoms, 4×4×4 k-mesh): 4 s on 4 vCPUs (AMD EPYC 9R05).", "Our DFT code, HSE06 single point with band energies (8 atoms, 4×4×4 k-mesh, bands at 2 k-points): 31 s on 16 vCPUs (AMD EPYC).", "Our DFT code, r²SCAN single point with band energies (8 atoms, 5×5×5 k-mesh, bands at 4 k-points): 8 s on 4 vCPUs (Intel Xeon 6975P-C).", "Our DFT code, r²SCAN DFPT Γ-point phonons, permittivity and Born charges with their ground state (8 atoms, 5×5×5 k-mesh, further k-points of its own for the field's response): 2.2 min on 4 vCPUs (Intel Xeon Platinum 8488C).", "pydefect, finite-size charge corrections, 14 runs: 2 to 5 s each on 4 vCPUs, summing to 31 s.", "Its runs, timed or not, include those on the perfect crystal, and the semilocal search for the defect's structures."]}}